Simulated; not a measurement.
{"formula": "CuAsO2", "space_group": "P-1", "property": "one free layer's structure and bands, and the energy to peel it off the crystal", "method": {"name": "r²SCAN+rVV10, with HSE06 for the gap that is marked so", "program": "dft", "known_error": "In our tests its exfoliation energies lay within the wide scatter of measurements for three crystals and 35% under the one measurement for a fourth, the gaps of 11 monolayers were on average a fifth narrower than tunnelling spectra give on a substrate (which itself narrows them), and the ionisation energies of three dichalcogenides were within 0.15 eV of the usual values on a substrate, so that with the narrow gaps their affinities came out 0.4 to 0.6 eV too large, while wide-gap BN's ionisation energy was 1.5 eV too small. Those tests were all without HSE06."}, "notes": ["Here k is in the reciprocal vectors of the layer's cell.", "The layer's values leave out spin–orbit coupling.", "The shortest contact between the crystal's layers is O–O.", "The layer was relaxed with about 14 Å of vacuum between its images, keeping its symmetry, and wasn't tested for distortions or unstable vibrations. Its cell is converged to about 0.3% by its stress, with any steps made between relaxations in fixed cells.", "The space group and the ground state are the bulk crystal's, as are the sizes of the errors in the later notes, though their warnings about the method hold for the layer too.", "The remaining notes are on the crystal's structure and ground state.", "r²SCAN binds monovalent Cu in oxides too weakly against divalent Cu and the metal, by about 0.1 eV for each Cu atom in our test against measurement. So it makes Cu₂O unstable against CuO and Cu, though the real one is stable.", "r²SCAN+rVV10 puts Cu's and Ag's filled d levels too high, so such a compound's gap is typically 0.8 to 1.5 eV too narrow, and can close."], "caution": "Some of these results are doubtful; see the notes after them.", "values": {"exfoliation_energy_meV_per_Å2": 24.0, "exfoliation_energy_meV_per_atom": 89, "layer_band_gap_eV": 2.19, "layer_gap_is_direct": false, "layer_least_direct_gap_eV": 2.35, "layer_valence_top_at": "Γ", "layer_conduction_bottom_at": "a point near k = (0.08, 0.25)", "layer_band_gap_hse06_eV": 3.24, "layer_ionisation_energy_eV": 4.54, "layer_electron_affinity_eV": 2.34, "layer_magnetic_order": "none", "layer_thickness_between_outermost_nuclei_Å": 1.56, "layer_strain_when_freed_percent": {"least": -0.7, "greatest": 0.5}, "layer_spacing_in_the_crystal_Å": 3.67, "shortest_contact_between_layers_Å": 3.08}, "structure": {"free_layer": {"layer_group_in_its_standard_setting": "p112/a", "cell": {"a": 5.139, "b": 5.984, "gamma": 104.91}, "columns": ["element", "x", "y", "height_Å"], "atoms": [["Cu", 0.25, 0.0, -0.311], ["Cu", 0.75, 0.0, 0.311], ["As", 0.75, 0.5, -0.78], ["As", 0.25, 0.5, 0.78], ["O", 0.1383, 0.6853, -0.391], ["O", 0.3617, 0.3147, -0.391], ["O", 0.6383, 0.6853, 0.391], ["O", 0.8617, 0.3147, 0.391]], "relaxed_in": "r²SCAN+rVV10"}, "bulk_crystal": {"cell": {"a": 4.616, "b": 5.132, "c": 5.552, "alpha": 61.77, "beta": 71.4, "gamma": 75.54}, "sites": [["Cu", "2i", 0.0626, 0.2171, 0.0415], ["As", "2i", 0.3737, 0.3203, 0.4176], ["O", "2i", 0.2634, 0.895, 0.6514], ["O", "2i", 0.3969, 0.3174, 0.7387]], "relaxed_in": "r²SCAN+rVV10", "starting_structure": "a calculated one from the Alexandria database"}}, "ground_state": {"method": "r²SCAN+rVV10", "program": "dft", "energy_above_hull_meV_per_atom": 117, "magnetic_order": "none"}, "notes_on_the_results": {"notes": ["Where the edges lie is less sure than the gap, since other valleys may come close.", "In HSE06, by the DFT code, at the same positions and without spin–orbit coupling, the layer's gap is 3.24 eV, indirect by 0.18 eV. The crystal's gap in HSE06 is 2.38 eV."]}, "run_times": {"this_property": ["r²SCAN+rVV10 single point, 13 runs (8 atoms): from 6 s (20 k-points, cell with vacuum) to 8 s (160 k-points) on 4 vCPUs (AMD EPYC), summing to 98 s.", "r²SCAN+rVV10 relaxation in a fixed cell, 5 runs (8 atoms, 20 k-points, cell with vacuum): from 6 s (6 steps) to 9 s (5 steps) on 16 vCPUs (AMD EPYC), summing to 35 s.", "r²SCAN+rVV10 single point with band energies, 2 runs (8 atoms, 20 k-points, cell with vacuum): 5 s (bands at 36 k-points) and 11 s (bands at 63 k-points) on 16 vCPUs (AMD EPYC).", "r²SCAN+rVV10 single point with band energies (8 atoms, 20 k-points, bands at 30 k-points, cell with vacuum): 14 s on 4 vCPUs (AMD EPYC).", "HSE06 single point with band energies, 2 runs (8 atoms): 11 s (20 k-points, bands at 2 k-points, cell with vacuum) and 25 s (150 k-points, bands at 1 k-point) on 16 vCPUs.", "Together these used 31 vCPU-minutes."]}}